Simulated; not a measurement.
{"material": "A free film of monoclinic (P2₁/c) Hf0.5Zr0.5O2 with (010) faces, 6 layers of cations thick, at its crystal's own lattice, with 1 × (O added as a peroxide) on each face of the cell", "series": ["A free film of monoclinic (P2₁/c) Hf0.5Zr0.5O2 with (010) faces, 6 layers of cations thick, at its crystal's own lattice, with both faces ended alike. What changes is the ending.", "A free film of Hf0.5Zr0.5O2 with faces that come from the fluorite cube's {100}, 6 layers of cations thick, at its crystal's own lattice, with 1 × (O added as a peroxide) on each face of the cell. What changes is the phase and its face.", "A free film of a compound in the phase monoclinic (P2₁/c) with (010) faces, 6 layers of cations thick, at its crystal's own lattice, with 1 × (O added as a peroxide) on each face of the cell. What changes is the compound.", "A free film of monoclinic (P2₁/c) Hf0.5Zr0.5O2 with (010) faces, 6 layers of cations thick, at its crystal's own lattice, with n × (O added as a peroxide) on each face of the cell. What changes is the number n."], "method": "Plane-wave PAW DFT in VASP 6.6.1, with static nuclei and a 600 eV cutoff, on a neutral periodic film of Zr6Hf6O26 with 14 Å of vacuum and a dipole correction. It was cut from the crystal's r²SCAN+rVV10 structure (indexed on a cell of 5.107, 5.209 and 5.268 Å at 90.0°, 99.2° and 90.0°), with a face of 5.107 × 5.268 Å at 80.8°. Hf and Zr fill alternate planes, which cross the film. Energies are on a 2×2 k-mesh that is shifted off Γ. Levels are on a 2×2 one with Γ, which can miss a band's edge, and so are HSE06's energies, as differences from r²SCAN+rVV10's. One-shot HSE06 is HSE06's energy and levels on r²SCAN+rVV10's orbitals, without self-consistency. There is no vibrational energy, substrate or electrode. The learned potential PET-MAD, with an electrostatic term of ours, relaxed 746 arrangements of a face on 1 cut of the crystal, with the inside held, and then 39 whole films. With its steps, r²SCAN+rVV10 relaxed 1 structure. No larger cell was searched, and no other phase unless the film fell into it. Every atom was free, with no symmetry. The other functionals' values are single points on that structure and on its crystal's. By our own marks, a film keeps its phase if at most a twentieth of its middle layers' bonds break, as few are new, and as vectors they lie within 0.42 Å of the crystal's on average. A bond that moves by over 1.2 Å counts as broken.", "known_errors": ["We have no measured energy for this sort of ending.", "The crystals' ionisation energies in HSE06, one-shot or self-consistent, against 9 from photoemission on oxides and GaN: 7% off on average (our mark is 10%), and 3 are too large in size; the changes between them are 71% off (mark 50%), and 24 of 27 go the right way. This missed our marks.", "A search with twice the effort, from another seed, found a lower form, by over 0.02 J/m², in 3 of 34 films with an ending or moved ions that keep their phase. The largest gain was 0.09 J/m², or 8% of their mean surface energy.", "The records give the forms so found, but a film with no such start may have missed as much.", "In PBEsol, Quantum ESPRESSO's energies for each area differ from VASP's by 1.1% on average, in 82 of our bare films.", "On average over the 306 of our bare Hf0.5Zr0.5O2 films that had both, one-shot HSE06 differs from self-consistent HSE06 by 0.2% in the energy for each area, +0.05 eV (+0.6%) in the ionisation energy and +0.13 eV (+2.4%) in the gap."], "thickness_at_the_crystal's_density_nm": 1.56, "r²SCAN+rVV10_phase": "Of the 42 bonds that its middle has as cut, it has broken 2, and it has made 0 new. As vectors they lie 0.28 Å from the crystal's. The coordination there is 6.6. So it keeps its phase.", "energies": {"about": "The film's energy over that of its crystal and the gases, for the area of its two faces, so it's their mean. The cell takes up 1 O2, as free molecules at 0 K.", "surface_energy_J_per_m2": {"r²SCAN+rVV10": 1.584, "r²SCAN": 1.433, "PBEsol": 1.27, "LDA": 1.339, "one-shot HSE06": 1.424, "HSE06": 1.419, "spread_as_percent_of_the_main_value": 20}, "the_compound's_usual_phase": "monoclinic (P2₁/c)", "the_film's_energy_over_that_phase's_crystal_and_the_gases_meV_per_cation": {"r²SCAN+rVV10": 437.6, "r²SCAN": 396.0, "PBEsol": 350.8, "LDA": 369.9, "one-shot HSE06": 393.4, "HSE06": 392.0}, "coverage": "3.76 × (O added as a peroxide) per nm²", "energy_of_the_change_from_the_bare_film_eV": {"for": "each (O added as a peroxide)", "r²SCAN+rVV10": -0.173, "r²SCAN": -0.052, "PBEsol": -0.209, "LDA": -0.512, "one-shot HSE06": 0.113, "HSE06": 0.106, "methods_agree_on_the_sign": "no"}}, "r²SCAN+rVV10_stress": {"about": "The film's stress beyond its crystal's, as the mean of its two faces. It's positive where a face would shrink, and x is along the cell's first axis.", "surface_stress_N_per_m": {"xx": 0.62, "yy": 5.07, "xy": -0.05}}, "levels_eV": {"the_top's_vacuum_over_the_bottom's": {"r²SCAN+rVV10": 0.01, "r²SCAN": 0.01, "PBEsol": 0.01, "LDA": 0.01, "HSE06": 0.01}, "about_the_edges": "Against the vacuum beside each face. The film's own edges are its last filled and first empty levels, wherever in the film they lie. The crystal's edges are those of the bulk, placed by the mean potential at the middle layers' cations, so they leave out surface states and confinement.", "the_film's_own_edges": {"r²SCAN+rVV10": {"top": {"ionisation_energy": 8.01, "electron_affinity": 4.05}, "bottom": {"ionisation_energy": 7.99, "electron_affinity": 4.04}, "gap": 3.95}, "one-shot HSE06": {"top": {"ionisation_energy": 8.9, "electron_affinity": 3.59}, "bottom": {"ionisation_energy": 8.89, "electron_affinity": 3.57}, "gap": 5.32}, "HSE06": {"top": {"ionisation_energy": 8.92, "electron_affinity": 3.71}, "bottom": {"ionisation_energy": 8.91, "electron_affinity": 3.7}, "gap": 5.21}}, "the_crystal's_edges": {"r²SCAN+rVV10": {"top": {"ionisation_energy": 8.13, "electron_affinity": 3.86}, "bottom": {"ionisation_energy": 8.11, "electron_affinity": 3.85}, "gap": 4.27}, "one-shot HSE06": {"top": {"ionisation_energy": 8.86, "electron_affinity": 3.41}, "bottom": {"ionisation_energy": 8.85, "electron_affinity": 3.4}, "gap": 5.45}, "HSE06": {"top": {"ionisation_energy": 8.89, "electron_affinity": 3.54}, "bottom": {"ionisation_energy": 8.88, "electron_affinity": 3.53}, "gap": 5.35}}, "change_in_the_crystal's_ionisation_energy_from_the_bare_film_as_the_faces'_mean": {"r²SCAN+rVV10": -0.04, "one-shot HSE06": -0.04, "HSE06": -0.02, "methods_agree_on_the_sign": "too close to tell"}, "a_triplet's_energy_over_this_state_in_r²SCAN+rVV10": "about 4.5. "}, "r²SCAN+rVV10_structure": {"about": "Coordinations are Hoppe's effective ones, with their weighted bond lengths. An anion's charge is Bader's, with its hydrogens'. A face's anions are those down to 1.2 Å under its outer layer of cations.", "space_group_within_0.05_A": "P1", "its_cut_leaves_two_like_faces": true, "the_crystal": {"coordination": 6.7, "bond_A": 2.134, "bader_charge_e": 2.66, "anions": ["4 O on 3 cations at 2.09 Å, -1.31 e", "4 O on 4 cations at 2.20 Å, -1.36 e"]}, "layers_of_cations_from_the_top": {"coordination": [6.6, 6.6, 6.6, 6.6, 6.7, 6.5], "bond_A": [2.139, 2.142, 2.127, 2.128, 2.14, 2.136], "bader_charge_e": [2.63, 2.66, 2.66, 2.66, 2.66, 2.62]}, "spacings_between_them_A": [2.381, 2.65, 2.587, 2.653, 2.379], "their_changes_from_the_crystal's_percent": [-8.6, 1.7, -0.7, 1.9, -8.6], "each_face's_anions_and_any_foreign_ones_inside": {"top": ["1 O on 2 cations at 1.98 Å, -1.22 e", "2 O on 4 cations at 2.21 Å, -1.36 e", "2 O of a peroxide on 2 cations at 2.17 Å, -0.66 e"], "bottom": ["1 O on 2 cations at 1.98 Å, -1.21 e", "2 O on 4 cations at 2.21 Å, -1.36 e", "2 O of a peroxide on 2 cations at 2.17 Å, -0.66 e"]}, "cell_A": [[5.107, 0.0, 0.0], [0.842, 5.201, 0.0], [0.0, 0.0, 28.9]], "fractional_positions": {"O": "0.5833 0.6005 0.7577; 0.3882 0.4183 0.7571; 0.9955 0.0013 0.7556; 0.9908 0.5089 0.6896; 0.4936 0.0020 0.6887; 0.4995 0.5041 0.6673; 0.9910 0.0173 0.6659; 0.0902 0.6234 0.6039; 0.5341 0.0269 0.5961; 0.5987 0.5438 0.5809; 0.0564 0.1505 0.5776; 0.9316 0.8565 0.5148; 0.4389 0.0392 0.5026; 0.4387 0.5440 0.4975; 0.9273 0.3602 0.4842; 0.0495 0.6500 0.4208; 0.6083 0.0505 0.4205; 0.5320 0.5362 0.4036; 0.1006 0.1170 0.3948; 0.9905 0.5187 0.3335; 0.5065 0.9947 0.3331; 0.4925 0.5033 0.3110; 0.9966 0.0005 0.3098; 0.9921 0.5003 0.2440; 0.3993 0.9095 0.2424; 0.5945 0.0917 0.2423", "Zr": "0.7451 0.2520 0.7199; 0.2394 0.2667 0.6355; 0.7221 0.2364 0.5371; 0.2780 0.3085 0.4475; 0.7443 0.2429 0.3635; 0.2419 0.2572 0.2802", "Hf": "0.2416 0.7585 0.7175; 0.7409 0.7441 0.6371; 0.2789 0.8062 0.5521; 0.7222 0.7366 0.4626; 0.2390 0.7622 0.3631; 0.7455 0.7508 0.2817"}}, "run_times": ["a crystal's r²SCAN+rVV10 relaxation in VASP, with steps from PET-MAD, 5 runs (12 to 24 atoms): 246 to 776 s each on 16 vCPUs (AMD EPYC, Intel Xeon).", "a search of the faces with the learned potential PET-MAD, 5 runs (36 to 38 atoms): 128 to 451 s each on 16 vCPUs (AMD EPYC, Intel Xeon).", "a film's r²SCAN+rVV10 relaxation in VASP, with steps from PET-MAD, 2 runs (36 to 38 atoms): 516 to 568 s each on 16 vCPUs (AMD EPYC).", "relaxations with the learned potential PET-MAD, 3 runs (36 to 38 atoms): 21 to 32 s each on 8 vCPUs (AMD EPYC, Intel Xeon).", "a film's single points in VASP, in r²SCAN+rVV10, r²SCAN, PBEsol and the LDA, with Bader's charges by critic2, 2 runs (36 to 38 atoms): 486 to 613 s each on 16 vCPUs (AMD EPYC, Intel Xeon).", "a film's r²SCAN+rVV10 single point in VASP, as a triplet (38 atoms): 1,136 s on 16 vCPUs (AMD EPYC).", "a film's one-shot HSE06 single point in VASP, after one in r²SCAN+rVV10, 2 runs (36 to 38 atoms): 365 to 443 s each on 16 vCPUs (AMD EPYC).", "a film's HSE06 single point in VASP, after one in r²SCAN+rVV10, 2 runs (36 to 38 atoms): 1,893 to 1,974 s each on 32 vCPUs (AMD EPYC).", "a crystal's single points in VASP, in r²SCAN+rVV10, r²SCAN, PBEsol and the LDA, with Bader's charges by critic2 (12 atoms): 145 s on 8 vCPUs (Intel Xeon).", "a crystal's one-shot HSE06 single point in VASP, after one in r²SCAN+rVV10, 2 runs (12 atoms): 94 to 210 s each on 8 vCPUs (AMD EPYC, Intel Xeon).", "a crystal's HSE06 single point in VASP, after one in r²SCAN+rVV10 (12 atoms): 1,157 s on 16 vCPUs (AMD EPYC).", "a crystal's single points in VASP, in r²SCAN+rVV10, r²SCAN, PBEsol and the LDA, with Bader's charges by critic2 (12 atoms): 322 s on 16 vCPUs (AMD EPYC).", "a crystal's HSE06 single point in VASP, after one in r²SCAN+rVV10 (12 atoms): 929 s on 32 vCPUs (AMD EPYC).", "a molecule's r²SCAN+rVV10 relaxation in VASP, with steps from PET-MAD, and its single points in the other functionals (2 atoms): 832 s on 16 vCPUs (AMD EPYC)."]}